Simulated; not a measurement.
{"formula": "Gd2HfO5", "space_group": "Pnma", "property": "relaxed structure and formation energy", "method": {"name": "r²SCAN", "program": "dft", "known_error": "On oxides and halides in our tests, it missed measured formation enthalpies by 0.07 eV per atom and volumes by 1% on average. Its competing phases and elements may have used any of our builds. Put on one zero, their energies agreed within 0.13 meV per atom in nine of ten, but about one magnetic run in fifty ended in another state."}, "notes": ["A learned potential took the relaxation's first steps, and DFT finished it. No distortion of lower symmetry was looked for, except any that an order of spins or orbitals brings, so the crystal may be unstable against one.", "The values with spin–orbit coupling rest on a further run, with no atom moved and the spins started along c. All the others leave it out.", "The hull is built from a list of measured and predicted phases of these elements, in the same method. Most of those were relaxed by a learned potential and then loosely by DFT, which in a few left the potential's cell as it was.", "In our tests the cohesive energies of 22 transition metals missed by 0.4 eV per atom on average, and a compound carries its elements' errors in proportion.", "A label such as Gd1 counts that element's sites, in the structure's order.", "The formation energy is relative to ferromagnetic hcp Gd, hcp Hf and O₂ molecules.", "The relaxed crystal is itself among the listed phases, one from the Materials Project.", "The gap in r²SCAN is typically 20 to 30% too narrow, by our tests.", "r²SCAN can choose the wrong magnetic order, or give one to a crystal that really has none."], "caution": "Some of these results are doubtful; see the notes after them.", "structure": {"cell": {"a": 10.725, "b": 3.777, "c": 11.619}, "sites": [["Gd", "4c", 0.1239, 0.25, 0.2257], ["Gd", "4c", 0.131, 0.25, 0.5606], ["Hf", "4c", 0.1657, 0.25, 0.8884], ["O", "4c", 0.2325, 0.25, 0.0522], ["O", "4c", 0.2472, 0.25, 0.7331], ["O", "4c", 0.2635, 0.25, 0.3905], ["O", "4c", 0.4902, 0.25, 0.6509], ["O", "4c", 0.4988, 0.25, 0.1049]], "relaxed_in": "r²SCAN", "before_relaxation": {"source": "a calculated one from the Alexandria database", "space_group": "Pnma", "cell": {"a": 10.802, "b": 3.797, "c": 11.698}, "sites": [["Gd", "4c", 0.1227, 0.25, 0.225], ["Gd", "4c", 0.1309, 0.25, 0.5606], ["Hf", "4c", 0.1674, 0.25, 0.8874], ["O", "4c", 0.2317, 0.25, 0.0516], ["O", "4c", 0.2489, 0.25, 0.7325], ["O", "4c", 0.2625, 0.25, 0.3899], ["O", "4c", 0.4925, 0.25, 0.6521], ["O", "4c", 0.4983, 0.25, 0.1046]]}}, "values": {"formation_energy_eV_per_atom": -3.733, "energy_above_hull_meV_per_atom": 49, "cohesive_energy_eV_per_atom": 7.31, "band_gap_eV": 4.34, "gap_is_direct": false, "least_direct_gap_eV": 4.38, "density_g_per_cm3": 8.09, "volume_Å3_per_atom": 14.71, "magnetic_order": "antiferromagnetic", "kind_of_order_is_decided_in_this_method": false, "net_moment_μB_per_formula_unit": 0.0, "formation_energy_with_spin_orbit_eV_per_atom": -3.731, "band_gap_with_spin_orbit_eV": 4.32, "dimensions_of_bonding": 3, "is_polar": false, "nearest_neighbours_Å": {"Hf–O": 1.94, "Gd–O": 2.33}, "neighbours": {"Gd1 and Gd2": "7 O at 2.33 to 2.43 Å", "Hf": "5 O at 1.94 to 2.04 Å [HfO₅ square pyramid]", "O1 and O2": "1 Hf at 2.01 to 2.03 Å and 3 Gd at 2.33 to 2.39 Å", "O3": "2 Hf at 2.04 Å (136° apart) and 2 Gd at 2.43 Å", "O4": "1 Hf at 1.94 Å and 2 Gd at 2.41 Å", "O5": "4 Gd (1 at 2.38, 1 at 2.39 and 2 at 2.40 Å)"}, "shortest_distances_of_other_pairs_Å": {"Gd–Hf": 3.5, "Gd–Gd": 3.67, "Hf–Hf": 3.78}, "lowest_mixture_of_other_formulas": [{"formula": "Gd4Hf3O12", "space_group": "P-1", "share_of_atoms": 0.792, "formation_energy_eV_per_atom": -3.797, "structure_is_by_analogy": true}, {"formula": "Gd2O3", "space_group": "Ia-3", "share_of_atoms": 0.208, "formation_energy_eV_per_atom": -3.722, "structure_is_from": "the Materials Project"}], "energy_above_that_mixture_meV_per_atom": 49}, "notes_on_the_results": {"notes": ["Through its 7 O, Gd1 shares edges with 5 Gd and 2 Hf, and corners with 2 Gd and 3 Hf. Through its 7 O, Gd2 shares edges with 7 Gd and 2 Hf, and corners with 2 Gd and 1 Hf. Through its 5 O, Hf shares edges with 4 Gd, and corners with 4 Gd and 2 Hf (Hf–O–Hf 136°).", "Another structure of this formula, one from the Materials Project in space group C2/c, lies 11 meV per atom above the crystal.", "Not all of this formula's structures in our list were calculated, and another may lie nearer to the crystal in energy than the one that is 11 meV per atom higher.", "The magnetic order is undecided, since the lowest states are too close to rank with confidence.", "The band gap is indirect, from a point near k = (0, 0.39, 0) to Γ. The least direct gap lies at Γ. Here k is in the reciprocal axes of the conventional cell."]}, "run_times": {"relaxation_and_ground_state": ["The learned potential PET-OMat, first guess at the structure, which DFT may not use (32 atoms): 11 s on 4 vCPUs (AMD EPYC).", "r²SCAN single point, 13 runs (32 atoms, spin-polarised): from 33 s to 72 s (both of those: 20 k-points, light settings) on 4 vCPUs (AMD EPYC), summing to 12 min.", "r²SCAN single point, 47 runs (spin-polarised): from 11 s (32 atoms, 20 k-points, light settings) to 71 s (32 atoms, 90 k-points) on 16 vCPUs, summing to 19 min.", "r²SCAN relaxation (32 atoms, 20 k-points, spin-polarised, 6 steps): 31 s on 16 vCPUs (AMD EPYC).", "r²SCAN single point with band energies, 4 runs (32 atoms, spin-polarised): from 32 s (12 k-points, bands at 13 k-points) to 2.3 min (90 k-points, bands at 58 k-points) on 16 vCPUs, summing to 6.4 min.", "r²SCAN+SOC single point with band energies (32 atoms, 12 k-points, bands at 13 k-points): 14 min on 16 vCPUs (AMD EPYC).", "Together these used 11 vCPU-hours."]}}